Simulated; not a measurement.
{"formula": "LaAg", "space_group": "Pm-3m", "property": "the elastic constants, and the bulk, shear and Young's moduli", "method": {"name": "small strains, starting from the crystal as relaxed in revTPSS", "program": "VASP 6.6.1", "run_in": "revTPSS", "as_run": ["VASP strained the relaxed crystal, in revTPSS."], "in_general": "The cell is strained slightly along each independent direction, its atoms are relaxed, and the elastic constants are read from the stresses, in the ground state's own method and magnetic order. The moduli are Hill's means for a dense polycrystal at 0 K. They say how a perfect crystal gives at first, and nothing of when it yields or breaks. Our DFT code, VASP or ABINIT gives the forces and stresses, and our own scripts fit the constants to them. Outside our DFT code they also relax the atoms, and they correct VASP's stress for its cutoff."}, "notes": ["VASP strained the relaxed crystal, in revTPSS."], "caution": "Some of these results are doubtful; see the notes after them.", "values": {"bulk_modulus_in_GPa": 56, "shear_modulus_in_GPa": 15, "Young's_modulus_in_GPa": 41}, "structure": {"cell": {"a": 3.772}, "sites": [["La", "1a", 0, 0, 0], ["Ag", "1b", 0.5, 0.5, 0.5]], "relaxed_in": "revTPSS", "starting_structure": "a calculated one from the Materials Project"}, "notes_on_the_results": {"notes": ["Elastic constants in GPa (atoms relaxed under strains of about 2%): C₁₁ = 65.4, C₁₂ = 51.9, C₄₄ = 25.1.", "A polycrystal, by Hill's mean: bulk modulus 56.4 GPa, shear modulus 14.9 GPa, Young's modulus 41.0 GPa, Poisson's ratio 0.38. The crystal is so anisotropic that the mean is only a rough guide, since Reuss's and Voigt's bounds put the shear modulus between 12.0 and 17.7 GPa."]}, "run_times": {"this_calculation": ["The learned potential PET-OMat, finite-difference Hessian to precondition DFT's relaxation, 2 runs (2 atoms): 1 s each on 4 vCPUs (Intel Xeon).", "VASP, revTPSS relaxation in a fixed cell for the elastic constants, 2 runs (2 atoms, 22×22×22 k-mesh, 1 step): 3.7 to 3.8 min each on 32 vCPUs.", "Together these used 4.0 vCPU-hours."]}}